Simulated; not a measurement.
{"material": "amorphous SiO₂/largely crystalline HfO₂ with an oxide layer of 75% Gd and 25% Ca", "family": "dipole layers between amorphous silica and largely crystalline hafnia", "design": {"dopant": "Gd", "codopant": "Ca", "share": 25}, "added_cations_1e14_per_cm2": {"Ca": 1.81, "Gd": 5.44}, "method": "Learned potentials made this structure. NEP89 quenched the two films, and PET-MAD relaxed them, and then, with every mass set to 25 u, melted the middle of the stack at 5000 K, held it at 3200 K for 4.5 ps, cooled it to 1400 K in 9 ps and then to 100 K, and relaxed it. r²SCAN in VASP at 420 eV (PAW, Γ point, dipole correction) then relaxed it for up to 12 steps, towards 0.12 eV/Å. Atoms tagged 0 stayed where the potentials put them, and those tagged 2 moved as one body. A threshold shift is the vacuum step of a blank, which is the same stack with a layer of HfO₂, less this stack's. The learned potential is poor for open 4f shells, so it melted Y in place of Gd, and only the DFT relaxation tells the two apart. There Gd is trivalent, with its 4f electrons held in the core, so their levels are left out of the gap. Our DFT code has no PAW file of Eu, Gd or Yb with 4f in the core, so VASP calculated these cells. The undoped ones are our DFT code's.", "check_against_measurements": "This method missed its check: for six elements, differences between mean shifts were 0.32 V off, where 0.25 was allowed and predicting no change gives 0.44. That supports a large change's direction, and not its size. The other quantities are unchecked. No measured shift was compared for Ca. Measured with Gd alone, in other stacks: about −0.35 V from a cap of unknown dose, though +0.11 V without the gate's silicon overlayer (Caraveo-Frescas et al., Applied Physics Letters, 2012).", "limits": "There is no silicon channel, gate metal or fixed charge, and the layer was put at the interface by hand. The potentials have no explicit long-range electrostatics. PET-MAD's energies favour large dipoles more than r²SCAN's do, so it probably exaggerates differences between layers. The slab's free faces can set its gap. The melt's height is fixed by an assumed volume for each oxide, which the added thickness mostly repeats.", "note": "This is one small glass. Its step scatters from glass to glass by 0.6 to 1.2 V, depending on the layer, so only the mean of many is a prediction. A state's shares are of its weight inside VASP's PAW spheres, and another division would give other shares.", "zero_of_the_shifts": "The blank only adds HfO₂ to HfO₂, which should shift nothing, yet its vacuum step lies 0.26 ± 0.05 V from that of the stack with no layer, for an unknown cause. So the zero of these shifts is unsure by about that much, and those from the blank were mostly more negative than the measured ones.", "threshold_shift_of_all_cells_V": {"mean": -0.67, "standard_error": 0.079, "cells": 127, "mean_from_the_stack_with_no_layer": -0.409}, "r2SCAN": {"vacuum_step_hafnia_less_silica_eV": -0.663, "slab_gap_eV": 4.367, "highest_filled_state_shares": {"O": 0.94, "Si": 0.0, "Hf": 0.06, "Gd": 0.0, "Ca": 0.0}, "lowest_empty_state_shares": {"O": 0.14, "Si": 0.0, "Hf": 0.85, "Gd": 0.01, "Ca": 0.0}, "threshold_shift_V": -0.976, "largest_force_left_eV_per_angstrom": 0.392, "dopants": {"Ca": {"effective_coordination_number": 5.05, "oxygen_bond_angstrom": 2.345, "share_of_its_oxygens_on_Si": 0.18, "share_of_its_oxygens_on_Hf": 0.91}, "Gd": {"effective_coordination_number": 5.0, "oxygen_bond_angstrom": 2.278, "share_of_its_oxygens_on_Si": 0.34, "share_of_its_oxygens_on_Hf": 0.76}}, "Si_O_Si_bridges": 43, "oxygens_on_one_Si": 10, "O_O_bonds": 0}, "HSE06_on_that_structure": {"slab_gap_eV": 5.408}, "structure_from_the_learned_potentials": {"cell_angstrom": [10.5, 10.5, 29.0], "elements": "O O Si O Si O Si O O O O Si O Si O O Si O O O O O O Si O O O O Si O O O Si Si Si O O Si O O Si O Si O O Si Si O O Si O Si Si O Si Si O O O O O O O O O O O Si O O Si Si O O Hf Hf O O O Hf Hf O O O O Hf Hf O Hf O Hf Hf O O O O O O O Hf Hf O O O O O O O O O Hf Hf O O O Hf Hf O O Hf O Hf O O O O Hf O Hf Hf O Hf Hf O O O O O Hf O Hf O O O O Gd Gd Ca Gd O O O Ca Gd O O O O O O Gd Gd O", "tags": "0000110011101101010100000011000010000101101100111010111101000110010010101112212211121221222121112122111121111221121212222122211122211222121212211111111111111111111", "positions_angstrom": [[2.664, 7.051, 7.438], [5.564, 3.476, 7.91], [6.219, 0.589, 6.94], [2.446, 10.055, 8.85], [6.502, 3.603, 11.485], [5.528, 5.671, 14.795], [6.163, 3.412, 6.409], [1.375, 8.033, 5.405], [7.81, 10.356, 10.442], [7.112, 7.035, 10.209], [10.294, 9.83, 14.962], [8.824, 4.387, 7.227], [7.642, 3.878, 12.582], [3.839, 2.66, 11.78], [7.292, 1.156, 8.052], [1.274, 5.522, 10.541], [5.41, 6.345, 5.916], [4.368, 6.886, 9.834], [6.736, 7.254, 5.606], [0.049, 9.972, 10.137], [0.376, 8.959, 7.657], [8.032, 5.595, 7.907], [9.531, 3.603, 8.467], [0.558, 3.048, 8.489], [3.46, 4.846, 8.488], [6.916, 9.828, 6.205], [6.745, 2.369, 10.445], [9.22, 1.69, 10.104], [0.179, 8.973, 6.058], [4.008, 6.889, 5.222], [3.392, 2.081, 8.51], [5.607, 4.732, 5.592], [1.191, 4.098, 11.255], [7.649, 8.38, 6.397], [3.836, 6.4, 8.365], [9.908, 4.815, 6.087], [5.872, 1.86, 5.943], [9.371, 0.244, 10.892], [5.21, 6.528, 7.514], [1.443, 7.918, 9.898], [10.016, 0.637, 14.038], [7.77, 8.082, 8.008], [5.669, 6.455, 10.726], [9.652, 6.771, 9.449], [9.162, 8.438, 5.76], [3.307, 0.58, 7.887], [8.132, 6.846, 8.942], [5.28, 3.064, 12.531], [0.186, 4.161, 12.535], [0.934, 4.253, 5.981], [4.228, 3.271, 10.362], [4.21, 3.451, 8.773], [7.674, 1.316, 9.635], [10.197, 7.131, 11.941], [1.066, 9.261, 9.091], [5.725, 7.017, 13.827], [0.987, 2.714, 5.36], [6.071, 4.881, 10.624], [1.383, 4.032, 7.51], [1.86, 5.415, 5.348], [4.829, 0.07, 7.636], [1.092, 3.03, 10.033], [3.509, 1.16, 12.095], [2.594, 0.757, 6.432], [7.766, 3.491, 6.428], [9.525, 0.262, 12.503], [0.278, 0.039, 5.552], [2.464, 6.873, 5.818], [5.292, 6.763, 12.252], [0.528, 1.597, 7.741], [0.371, 6.883, 10.529], [1.073, 1.298, 6.211], [6.804, 7.119, 16.684], [4.464, 1.893, 17.776], [1.451, 5.178, 19.769], [2.499, 8.687, 23.358], [1.028, 8.69, 21.964], [5.328, 0.656, 14.901], [8.999, 8.698, 21.757], [2.5, 1.685, 23.357], [9.883, 8.519, 19.428], [10.063, 10.425, 20.098], [8.217, 7.357, 19.343], [1.353, 10.438, 23.778], [4.346, 10.382, 19.829], [2.5, 5.183, 23.355], [10.416, 3.436, 22.242], [5.096, 3.391, 20.19], [7.753, 5.188, 23.342], [3.798, 6.936, 23.728], [5.162, 6.937, 22.252], [3.738, 1.863, 19.609], [3.796, 10.436, 23.733], [0.099, 3.593, 20.16], [0.897, 1.491, 13.916], [10.371, 1.121, 17.249], [8.999, 1.687, 21.76], [8.811, 2.808, 18.501], [1.031, 5.186, 21.959], [5.16, 10.437, 22.254], [4.625, 5.198, 19.393], [3.1, 2.608, 14.769], [1.874, 1.568, 19.099], [1.536, 9.052, 18.778], [3.745, 8.691, 21.772], [4.492, 5.234, 17.294], [0.132, 6.803, 20.178], [2.871, 6.551, 19.472], [6.584, 5.239, 18.671], [6.275, 8.688, 21.958], [5.164, 3.436, 22.251], [0.934, 9.593, 16.775], [2.908, 3.957, 19.131], [6.277, 1.685, 21.965], [4.338, 8.325, 17.804], [10.418, 6.938, 22.24], [3.334, 8.558, 19.558], [9.05, 6.94, 23.71], [6.607, 10.435, 23.776], [7.752, 8.689, 23.343], [9.003, 5.189, 21.757], [6.499, 7.869, 18.492], [1.352, 3.437, 23.778], [9.048, 10.44, 23.72], [3.749, 1.684, 21.771], [6.797, 9.652, 17.825], [0.378, 5.862, 16.177], [0.417, 5.28, 18.101], [7.754, 1.686, 23.348], [10.414, 10.44, 22.245], [3.797, 3.433, 23.727], [6.546, 5.13, 16.594], [10.422, 1.678, 19.215], [6.277, 5.188, 21.957], [6.608, 3.441, 23.773], [1.355, 6.935, 23.773], [5.209, 7.141, 20.065], [9.048, 3.439, 23.713], [1.458, 3.488, 14.149], [3.749, 5.183, 21.771], [9.009, 2.809, 16.534], [1.031, 1.688, 21.963], [6.609, 6.939, 23.771], [7.016, 3.16, 15.959], [8.619, 4.907, 16.899], [3.627, 6.946, 16.022], [6.674, 2.124, 14.164], [8.398, 8.359, 15.565], [3.243, 0.537, 14.179], [2.112, 5.173, 15.296], [7.307, 7.359, 13.741], [8.786, 1.513, 14.725], [3.11, 3.42, 16.874], [8.751, 5.027, 19.222], [1.503, 7.599, 16.294], [0.086, 3.706, 15.619], [4.666, 8.073, 14.476], [2.749, 10.199, 16.154], [9.626, 6.523, 14.864], [9.738, 8.614, 17.469], [8.867, 5.89, 13.006], [4.957, 10.462, 17.008], [2.541, 3.657, 12.179]]}, "structure_after_r2SCAN": {"cell_angstrom": [10.5, 10.5, 29.0], "elements": "O O Si O Si O Si O O O O Si O Si O O Si O O O O O O Si O O O O Si O O O Si Si Si O O Si O O Si O Si O O Si Si O O Si O Si Si O Si Si O O O O O O O O O O O Si O O Si Si O O Hf Hf O O O Hf Hf O O O O Hf Hf O Hf O Hf Hf O O O O O O O Hf Hf O O O O O O O O O Hf Hf O O O Hf Hf O O Hf O Hf O O O O Hf O Hf Hf O Hf Hf O O O O O Hf O Hf O O O O Gd Gd Ca Gd O O O Ca Gd O O O O O O Gd Gd O", "tags": "0000110011101101010100000011000010000101101100111010111101000110010010101112212211121221222121112122111121111221121212222122211122211222121212211111111111111111111", "positions_angstrom": [[2.664, 7.051, 7.438], [5.564, 3.476, 7.91], [6.219, 0.589, 6.94], [2.446, 10.055, 8.85], [6.514, 3.554, 11.468], [5.692, 5.519, 14.671], [6.163, 3.412, 6.409], [1.375, 8.033, 5.405], [7.787, 10.274, 10.381], [7.142, 7.012, 10.207], [10.418, 9.598, 14.863], [8.824, 4.387, 7.227], [7.691, 3.781, 12.531], [3.874, 2.604, 11.74], [7.292, 1.156, 8.052], [1.304, 5.467, 10.505], [5.41, 6.345, 5.916], [4.39, 6.867, 9.83], [6.736, 7.254, 5.606], [0.048, 9.892, 10.125], [0.376, 8.959, 7.657], [8.032, 5.595, 7.907], [9.531, 3.603, 8.467], [0.558, 3.048, 8.489], [3.46, 4.846, 8.488], [6.916, 9.828, 6.205], [6.731, 2.309, 10.427], [9.215, 1.612, 10.124], [0.179, 8.973, 6.058], [4.008, 6.889, 5.222], [3.392, 2.081, 8.51], [5.607, 4.732, 5.592], [1.222, 4.048, 11.235], [7.649, 8.38, 6.397], [3.836, 6.4, 8.365], [9.908, 4.815, 6.087], [5.872, 1.86, 5.943], [9.345, 0.131, 10.866], [5.21, 6.528, 7.514], [1.491, 7.868, 9.85], [10.059, 0.404, 13.973], [7.77, 8.082, 8.008], [5.696, 6.425, 10.714], [9.678, 6.753, 9.434], [9.162, 8.438, 5.76], [3.307, 0.58, 7.887], [8.153, 6.845, 8.938], [5.298, 3.002, 12.508], [0.212, 4.082, 12.5], [0.934, 4.253, 5.981], [4.26, 3.294, 10.354], [4.21, 3.451, 8.773], [7.668, 1.262, 9.633], [10.272, 7.093, 11.92], [1.088, 9.228, 9.083], [5.788, 6.932, 13.798], [0.987, 2.714, 5.36], [6.129, 4.856, 10.615], [1.383, 4.032, 7.51], [1.86, 5.415, 5.348], [4.829, 0.07, 7.636], [1.105, 2.984, 10.015], [3.543, 1.086, 11.934], [2.594, 0.757, 6.432], [7.766, 3.491, 6.428], [9.453, 0.065, 12.47], [0.278, 0.039, 5.552], [2.464, 6.873, 5.818], [5.308, 6.724, 12.231], [0.528, 1.597, 7.741], [0.419, 6.841, 10.501], [1.073, 1.298, 6.211], [6.961, 6.85, 16.575], [4.576, 1.648, 17.624], [1.58, 4.922, 19.607], [2.681, 8.432, 23.181], [1.21, 8.435, 21.787], [5.371, 0.434, 14.716], [9.181, 8.443, 21.58], [2.683, 1.43, 23.18], [10.013, 8.282, 19.327], [10.246, 10.184, 19.947], [8.335, 7.148, 19.229], [1.535, 10.183, 23.601], [4.465, 10.121, 19.618], [2.682, 4.928, 23.178], [10.598, 3.181, 22.065], [5.248, 3.129, 20.019], [7.935, 4.934, 23.165], [3.98, 6.681, 23.55], [5.345, 6.682, 22.075], [3.863, 1.61, 19.446], [3.979, 10.181, 23.556], [0.274, 3.332, 20.006], [0.896, 1.294, 13.742], [10.441, 0.925, 17.125], [9.182, 1.432, 21.583], [8.905, 2.577, 18.424], [1.214, 4.931, 21.782], [5.343, 10.182, 22.077], [4.744, 4.934, 19.256], [3.103, 2.341, 14.646], [2.001, 1.339, 18.899], [1.679, 8.765, 18.654], [3.927, 8.436, 21.595], [4.599, 4.935, 17.154], [0.26, 6.532, 20.01], [3.006, 6.284, 19.308], [6.683, 5.056, 18.531], [6.457, 8.434, 21.781], [5.346, 3.181, 22.074], [1.034, 9.281, 16.665], [3.042, 3.691, 19.028], [6.459, 1.43, 21.788], [4.474, 8.041, 17.698], [10.6, 6.683, 22.063], [3.469, 8.29, 19.428], [9.232, 6.686, 23.533], [6.789, 10.18, 23.599], [7.934, 8.434, 23.166], [9.185, 4.934, 21.58], [6.623, 7.598, 18.356], [1.535, 3.182, 23.601], [9.23, 10.185, 23.543], [3.931, 1.429, 21.594], [6.955, 9.338, 17.57], [0.349, 5.563, 16.053], [0.546, 4.999, 17.955], [7.937, 1.431, 23.17], [10.597, 10.185, 22.068], [3.979, 3.178, 23.55], [6.638, 4.898, 16.468], [10.546, 1.442, 19.07], [6.459, 4.934, 21.78], [6.79, 3.186, 23.596], [1.537, 6.68, 23.596], [5.333, 6.884, 19.929], [9.23, 3.184, 23.536], [1.477, 3.259, 14.051], [3.931, 4.928, 21.594], [9.067, 2.557, 16.461], [1.213, 1.434, 21.786], [6.791, 6.684, 23.594], [7.088, 2.932, 15.86], [8.726, 4.666, 16.774], [3.635, 6.692, 15.97], [6.77, 1.894, 14.031], [8.422, 8.285, 15.556], [3.286, 0.254, 13.994], [2.113, 4.906, 15.194], [7.332, 7.399, 13.67], [8.839, 1.236, 14.717], [3.145, 3.134, 16.761], [8.863, 4.804, 19.145], [1.494, 7.315, 16.197], [0.097, 3.447, 15.493], [4.693, 7.923, 14.489], [2.84, 9.887, 16.012], [9.622, 6.38, 14.8], [9.827, 8.437, 17.395], [8.834, 5.854, 12.932], [5.056, 10.187, 16.841], [2.568, 3.583, 12.146]]}, "run_times": ["melt and quench of 2 cells with the learned potential PET-MAD, 64 runs (163 atoms): 2,271 to 5,568 s each on 4 vCPUs (AMD EPYC, Intel Xeon).", "r²SCAN relaxation in VASP, 127 runs (163 atoms): 936 to 10,244 s each on 16 vCPUs (AMD EPYC, Intel Xeon).", "HSE06 single point in VASP, 4 runs (163 atoms): 1,462 to 2,427 s each on 16 vCPUs (AMD EPYC, Intel Xeon)."]}